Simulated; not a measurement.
{"formula": "BP", "crystal": "BP", "space_group": "F-43m", "property": "how much a point defect lowers the lattice thermal conductivity", "of": {"defect": "N between the atoms", "charge": -1, "unpaired_electrons": 0, "masses_amu": {"N": 14.0}, "1e20_per_cm3_as_percent_of_the_atoms": 0.12}, "series": ["Defects between the atoms in BP, at a charge of −1, as scatterers of heat", "N between the atoms in BP, at each charge, as a scatterer of heat", "N between the atoms in different crystals, at a charge of −1, as a scatterer of heat"], "method": {"programs": "VASP 6.6.1 for the forces, phono3py 4.13 for three-phonon scattering and the Boltzmann equation, FourPhonon 1.3 for four-phonon scattering, and our own scripts for the sum over the three lowest branches, isotope scattering (by Tamura's formula), relaxations, force constants and T-matrix", "steps": ["The defect's spin and starting structure were taken from a separate search of ours in VASP, among several structures. By that search's energies in r²SCAN, set against HSE06's band edges, this is its stable charge for Fermi levels from 1.18 to 1.96 eV above the valence-band top, in a gap of 1.96 eV.", "It was relaxed in r²SCAN in supercells of 64 and 216 sites, and from r²SCAN's structure in HSE06 and in PBEsol in 64, each at that method's own lattice constants, in a uniform background charge. Since one k-point can distort a defect in the small supercell, r²SCAN relaxed it there with 4 symmetric ones, and the force that one alone then leaves was taken out of the other two methods' relaxations. Its distances and stretching constants are given for the large supercell in r²SCAN, and for the small one in the other two.", "In each of those, force constants were calculated for the guest and its first neighbours, and for any far-moved or spin-bearing atoms and their neighbours, by moves of ±0.02 Å, with symmetry used for equivalent atoms. In r²SCAN's small supercell that was done for the nearest 18 atoms, out to about the second neighbours, and every method takes the outer ones' part from there. HSE06 and PBEsol take the change from the small supercell to the large one from r²SCAN. Further out, to about 9 Å, the change in the force constants comes from the defect's strain and the pure crystal's third-order constants.", "Each phonon's rate of scattering is the T-matrix's, which holds to all orders for one defect in an endless crystal (after Mingo and others, 2010). It's averaged over the defect's orientations, multiplied by the concentration, and added to the phonon's other rates. A rate that is given for a frequency is a weighted mean over the phonons within about 12% of it, each scaled to it as the fourth power (or within about 20% and as the square, for the pure crystal's). So near a sharp resonance it can be far from the rate at that very frequency. Mass and bonds interfere, so their separate parts don't add up to the whole. A resonance here is a frequency at which one scattering channel's phase shift rises through an odd multiple of π/2, where that channel scatters as strongly as it can. It may be sharp or very broad, and is counted only if the shift goes on by at least 0.1π before it falls back. The shifts are found with the crystal's spectrum smoothed over about 0.2% of its highest frequency, so a resonance that needs a sharper feature of that spectrum, such as a flat band's edge, isn't counted. In 200 tests on coarser grids of frequencies and wavevectors, 96% gave the same result within 3%. In the others the lowest resonance moved by up to 60%, or was found on only one grid.", "The pure crystal was relaxed in each method, at 0 K and with no thermal expansion. HSE06's was relaxed in r²SCAN with the hybrid's change in the forces and stress added, as found in a supercell of 64 atoms.", "Its harmonic force constants come from moving each atom by ±0.02 Å, in r²SCAN in a supercell of 216 atoms. HSE06's and PBEsol's are those, plus the method's own difference from r²SCAN in 64 atoms. Each supercell has one k-point, away from Γ, and a cutoff of 420 eV. The dipoles' long-range part has VASP's Born charges in PBEsol, and the electronic permittivity in r²SCAN from our DFT code.", "Its third- and fourth-order constants were fitted to the forces in small, randomly shaken supercells, in r²SCAN and in PBEsol. HSE06 has no fit of its own. It takes r²SCAN's, with the third order multiplied by 1.04, the ratio of the two methods' cubic forces in one shaken supercell.", "The conductivity is the lattice's alone, with three-phonon, four-phonon and natural isotope scattering, and is a mean over directions unless one is named. Relaxation times were summed over a mesh of 29,791 wavevectors, except in the three lowest branches, which our own script summed over 6,000 distinct ones that crowd towards Γ. There the three- and four-phonon rates are interpolated, with the three-phonon ones near Γ calculated on meshes two and four times as fine. For longer waves than were calculated, both are taken to fall as the square of the frequency. What the full solution of the Boltzmann equation adds to the relaxation times' result was taken from a mesh of 9,261 wavevectors, and the tunnelling between branches was added."], "known_error": "This method missed our pass mark against measurements at 300 K. For 11 impurities that give few free carriers, r²SCAN's added thermal resistivity is typically off by a factor of 1.6, either way, where the mark was 1.5. The worst three are off by 2.5 to 3, and the conductivity itself typically by 22%. Of 21 pairs of their samples that differ clearly, 15 are in the right order. A twelfth impurity gave no result. No interstitial is in that check. It's much worse for dopants that give free carriers. For five in Si, 3C-SiC and GaN, the measured added resistivity is typically four times r²SCAN's, and can be far more, probably because the carriers' own scattering is left out. So these values aren't those of a crystal with that many free carriers. The change in the force constants is cut off beyond the nearest atoms, in every method alike. Against r²SCAN's own forces for a frozen sound wave, on ten dopants, that put the bonds' part of the scattering off by about 10% in the middle of the acoustic band, and by a typical factor of 1.5 (2.7 at worst) at the lowest frequencies tested, either way. Against published calculations of 12 defects, r²SCAN's added resistivity is within 40% for nine. For three shallow dopants it's about two to four times smaller than theirs, which we haven't explained."}, "results": {"r²SCAN": {"mean_conductivity_at_300_K_without_free_carriers_W_per_m_K": {"pure": 452, "1e17 per cm³": 451, "1e18 per cm³": 443, "1e19 per cm³": 393, "1e20 per cm³": 236, "1e21 per cm³": 90.1}, "defects_per_cm3_that_lower_it_by": {"a tenth": 7.2e+18, "half": 1.1e+20}, "with_1e20_defects_per_cm3": {"fall_at_300_K_percent": 48, "added_thermal_resistivity_at_300_K_m_K_per_kW": 2.0, "conductivity_at_300_K_with_part_of_the_scattering_W_per_m_K": {"the change of the bonds alone, as if the guest had no mass": 223}, "other_conductivities_W_per_m_K": {"at 200 K": {"pure": 903, "with_defects": 382}, "at 400 K": {"pure": 297, "with_defects": 177}, "at 600 K": {"pure": 177, "with_defects": 122}, "with boundaries that limit free paths to 20 nm, at 300 K": {"pure": 34.1, "with_defects": 28.4}, "with boundaries that limit free paths to 100 nm, at 300 K": {"pure": 105, "with_defects": 68.3}, "with boundaries that limit free paths to 1000 nm, at 300 K": {"pure": 272, "with_defects": 140}}, "below_which_half_of_the_heat_is_carried_by_relaxation_times_at_300_K": {"frequency_THz": {"pure": 5.7}, "free_path_nm": {"pure": 540}}, "mean_scattering_rates_of_phonons_at_300_K_per_ns": {"1.5 THz": {"by_the_defects": 0.051, "by_their_bonds_alone": 0.02, "in_the_pure_crystal": 2.3}, "2 THz": {"by_the_defects": 31, "by_their_bonds_alone": 0.073, "in_the_pure_crystal": 4.8}, "3 THz": {"by_the_defects": 0.81, "by_their_bonds_alone": 0.69, "in_the_pure_crystal": 7.2}, "4 THz": {"by_the_defects": 2.3, "by_their_bonds_alone": 19, "in_the_pure_crystal": 6.8}, "6 THz": {"by_the_defects": 52, "by_their_bonds_alone": 39, "in_the_pure_crystal": 15}, "8 THz": {"by_the_defects": 80, "by_their_bonds_alone": 78, "in_the_pure_crystal": 36}}}, "the_guest's_neighbours": [{"to": "1 B", "distance_Å": 1.4, "stretching_constant_eV_per_Å2": 32.7}, {"to": "1 P", "distance_Å": 1.55, "stretching_constant_eV_per_Å2": 40.7}, {"to": "1 P", "distance_Å": 2.28, "stretching_constant_eV_per_Å2": 1.2}, {"to": "1 B", "distance_Å": 2.41, "stretching_constant_eV_per_Å2": 2.8}], "principal_stiffnesses_against_moving_that_atom_alone_eV_per_Å2": {"N": [1.3, 9.9, 81.3]}}, "HSE06": {"mean_conductivity_at_300_K_without_free_carriers_W_per_m_K": {"pure": 513, "1e17 per cm³": 512, "1e18 per cm³": 503, "1e19 per cm³": 442, "1e20 per cm³": 262, "1e21 per cm³": 99.8}, "defects_per_cm3_that_lower_it_by": {"a tenth": 6.5e+18, "half": 1.1e+20}, "with_1e20_defects_per_cm3": {"fall_at_300_K_percent": 49, "added_thermal_resistivity_at_300_K_m_K_per_kW": 1.9, "conductivity_at_300_K_with_part_of_the_scattering_W_per_m_K": {"the change of the bonds alone, as if the guest had no mass": 239}, "other_conductivities_W_per_m_K": {"at 200 K": {"pure": 1010, "with_defects": 424}, "at 400 K": {"pure": 339, "with_defects": 196}, "at 600 K": {"pure": 202, "with_defects": 135}, "with boundaries that limit free paths to 20 nm, at 300 K": {"pure": 35.3, "with_defects": 29.5}, "with boundaries that limit free paths to 100 nm, at 300 K": {"pure": 112, "with_defects": 72.8}, "with boundaries that limit free paths to 1000 nm, at 300 K": {"pure": 305, "with_defects": 153}}, "below_which_half_of_the_heat_is_carried_by_relaxation_times_at_300_K": {"frequency_THz": {"pure": 5.9}, "free_path_nm": {"pure": 550}}, "mean_scattering_rates_of_phonons_at_300_K_per_ns": {"1.5 THz": {"by_the_defects": 0.13, "by_their_bonds_alone": 0.026, "in_the_pure_crystal": 2.2}, "2 THz": {"by_the_defects": 56, "by_their_bonds_alone": 0.1, "in_the_pure_crystal": 4.2}, "3 THz": {"by_the_defects": 0.61, "by_their_bonds_alone": 1.4, "in_the_pure_crystal": 6.2}, "4 THz": {"by_the_defects": 2.0, "by_their_bonds_alone": 120, "in_the_pure_crystal": 6.6}, "6 THz": {"by_the_defects": 42, "by_their_bonds_alone": 32, "in_the_pure_crystal": 12}, "8 THz": {"by_the_defects": 79, "by_their_bonds_alone": 76, "in_the_pure_crystal": 32}}}, "the_guest's_neighbours": [{"to": "1 B", "distance_Å": 1.4, "stretching_constant_eV_per_Å2": 33.2}, {"to": "1 P", "distance_Å": 1.55, "stretching_constant_eV_per_Å2": 39.8}, {"to": "1 P", "stretching_constant_eV_per_Å2": 0.6}, {"to": "1 B", "distance_Å": 2.39, "stretching_constant_eV_per_Å2": 2.9}], "principal_stiffnesses_against_moving_that_atom_alone_eV_per_Å2": {"N": [1.2, 11.1, 82.1]}}, "PBEsol": {"mean_conductivity_at_300_K_without_free_carriers_W_per_m_K": {"pure": 475, "1e17 per cm³": 474, "1e18 per cm³": 466, "1e19 per cm³": 411, "1e20 per cm³": 245, "1e21 per cm³": 92.6}, "defects_per_cm3_that_lower_it_by": {"a tenth": 6.7e+18, "half": 1.1e+20}, "with_1e20_defects_per_cm3": {"fall_at_300_K_percent": 48, "added_thermal_resistivity_at_300_K_m_K_per_kW": 2.0, "conductivity_at_300_K_with_part_of_the_scattering_W_per_m_K": {"the change of the bonds alone, as if the guest had no mass": 227}, "other_conductivities_W_per_m_K": {"at 200 K": {"pure": 938, "with_defects": 396}, "at 400 K": {"pure": 314, "with_defects": 184}, "at 600 K": {"pure": 187, "with_defects": 126}, "with boundaries that limit free paths to 20 nm, at 300 K": {"pure": 33.5, "with_defects": 28.0}, "with boundaries that limit free paths to 100 nm, at 300 K": {"pure": 104, "with_defects": 68.5}, "with boundaries that limit free paths to 1000 nm, at 300 K": {"pure": 280, "with_defects": 143}}, "below_which_half_of_the_heat_is_carried_by_relaxation_times_at_300_K": {"frequency_THz": {"pure": 5.5}, "free_path_nm": {"pure": 600}}, "mean_scattering_rates_of_phonons_at_300_K_per_ns": {"1.5 THz": {"by_the_defects": 0.071, "by_their_bonds_alone": 0.027, "in_the_pure_crystal": 2.5}, "2 THz": {"by_the_defects": 50, "by_their_bonds_alone": 0.099, "in_the_pure_crystal": 4.5}, "3 THz": {"by_the_defects": 0.88, "by_their_bonds_alone": 1.1, "in_the_pure_crystal": 5.9}, "4 THz": {"by_the_defects": 2.7, "by_their_bonds_alone": 52, "in_the_pure_crystal": 6.4}, "6 THz": {"by_the_defects": 57, "by_their_bonds_alone": 46, "in_the_pure_crystal": 13}, "8 THz": {"by_the_defects": 76, "by_their_bonds_alone": 74, "in_the_pure_crystal": 41}}}, "the_guest's_neighbours": [{"to": "1 B", "distance_Å": 1.41, "stretching_constant_eV_per_Å2": 30.9}, {"to": "1 P", "distance_Å": 1.58, "stretching_constant_eV_per_Å2": 35.2}, {"to": "1 P", "stretching_constant_eV_per_Å2": 0.9}, {"to": "1 B", "distance_Å": 2.39, "stretching_constant_eV_per_Å2": 2.6}], "principal_stiffnesses_against_moving_that_atom_alone_eV_per_Å2": {"N": [1.2, 10.6, 73.6]}}}, "structure": {"host": {"cell_in_Å": {"r²SCAN": {"a": 4.532}, "HSE06": {"a": 4.516}, "PBEsol": {"a": 4.521}}, "sites_in_r²SCAN": [["B", "4a", 0.0, 0.0, 0.0], ["P", "4c", 0.25, 0.25, 0.25]], "starting_structure": "a measured one from the Crystallography Open Database"}, "the_guest's_place_in_r²SCAN_as_fractions_of_the_cell": [0.532, 0.113, 0.704], "nearby_atoms_in_r²SCAN_in_Å_from_the_guest_with_x_along_a_and_y_in_the_plane_of_a_and_b": [["N", 0.0, 0.0, 0.0], ["B", -0.39, -0.74, -1.12], ["P", 1.2, 0.85, 0.47], ["P", -1.41, -1.78, 0.13], ["B", -0.06, 1.91, 1.48], ["P", -1.37, 0.56, -2.16], ["B", 2.24, -0.45, 1.43], ["B", -2.4, -0.54, 1.3], ["P", -1.24, 0.63, 2.44], ["P", 0.96, -1.71, -2.12], ["B", 2.19, 1.81, -0.89], ["B", -0.17, -2.77, 1.3], ["B", -2.38, 1.72, -0.93], ["P", 0.99, -1.61, 2.43], ["P", -1.23, 2.87, 0.22]]}, "notes": {"on all the methods": ["These values are for this defect alone, spread at random, with no clusters or precipitates. The higher concentrations may be far more than the crystal can dissolve.", "A charged defect comes with free carriers or with other defects that balance its charge, and their own scattering is left out, as is any heat that carriers conduct. For a shallow dopant, the free carriers can scatter more than the dopant does.", "Spin–orbit coupling is left out.", "In r²SCAN, the added resistivity at 1e20 per cm³ changes by 0.17% without the finest mesh of wavevectors, by relaxation times, and by 3.1% if the second neighbours' own force constants come from the strain alone.", "In the small supercell, one k-point leaves a force of up to 0.54 eV/Å in r²SCAN on the structure that was relaxed with several. So the defect feels its periodic images strongly there, and the other methods' differences from r²SCAN are less sure.", "The pure crystal's own force constants and scattering rates were calculated once beforehand, in 77 core-hours, which the runs below leave out.", "VASP prints its BRMIX warning once in a charged cell's first, rough run, since that starts from neutral atoms' density. That one is harmless."], "on r²SCAN": ["The guest is held so loosely that it would move by 0.29 Å (root mean square) along its softest direction at 300 K, against 0.05 Å in the pure crystal. Harmonic force constants describe that poorly, so these values are rough."], "on HSE06": ["The guest is held so loosely that it would move by 0.33 Å (root mean square) along its softest direction at 300 K, against 0.05 Å in the pure crystal. Harmonic force constants describe that poorly, so these values are rough."], "on PBEsol": ["The guest is held so loosely that it would move by 0.29 Å (root mean square) along its softest direction at 300 K, against 0.05 Å in the pure crystal. Harmonic force constants describe that poorly, so these values are rough."]}, "run_times": ["r²SCAN relaxation in VASP, 2 runs (65 atoms): 149 to 359 s each on 32 vCPUs (AMD EPYC, Intel Xeon).", "r²SCAN relaxation in VASP, 3 runs (65 to 217 atoms): 41 to 1,680 s each on 16 vCPUs (AMD EPYC, Intel Xeon).", "r²SCAN force constants in VASP, 10 runs (65 to 217 atoms): 770 to 1,744 s each on 16 vCPUs (AMD EPYC, Intel Xeon).", "the change in the force constants, and the supercell's stability, 4 runs: 1 to 2 s each on 4 vCPUs (AMD EPYC, Intel Xeon).", "the T-matrix, and the Boltzmann equation in phono3py, 3 runs: 256 to 310 s each on 16 vCPUs (Intel Xeon).", "the scattering's phase shifts, for any resonances, 3 runs: 65 to 70 s each on 16 vCPUs (AMD EPYC, Intel Xeon).", "HSE06 relaxation in VASP (65 atoms): 271 s on 16 vCPUs (AMD EPYC).", "HSE06 force constants in VASP, 2 runs (65 atoms): 604 to 2,394 s each on 16 vCPUs (AMD EPYC).", "PBEsol relaxation in VASP (65 atoms): 63 s on 16 vCPUs (AMD EPYC).", "PBEsol force constants in VASP (65 atoms): 295 s on 16 vCPUs (Intel Xeon)."]}